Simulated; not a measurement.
{"formula": "SrMg2In6", "space_group": "Immm", "property": "plasma frequency and Fermi velocity", "method": {"name": "r²SCAN", "program": "The DFT code and BoltzTraP2 26.3.1", "known_error": "In our tests on 28 metals, its plasma frequencies missed the measured ones by 13% in the median and were mostly too high, most of all in the magnets Fe and FeSn, at 1.7 and 2.6 times the measured."}, "notes": ["BoltzTraP2 interpolated the bands from 372 irreducible k-points. The sums over the Fermi surface are at 300 K, without spin–orbit coupling. The plasma frequency is Drude's, unscreened. All electrons are taken to have one mean free path λ, which isn't calculated. Correlations that make electrons heavier are left out."], "structure": {"cell": {"a": 4.532, "b": 8.09, "c": 13.525}, "sites": [["Sr", "2a", 0, 0, 0], ["Mg", "4j", 0.5, 0, 0.3857], ["In", "4h", 0, 0.1762, 0.5], ["In", "8l", 0, 0.316, 0.3059]], "relaxed_in": "r²SCAN", "starting_structure": "a calculated one from the Alexandria database"}, "values": {"plasma_frequency_eV": 4.05, "rms_fermi_velocity_1e5_m_per_s": 7.34, "resistivity_times_mean_free_path_1e-16_ohm_m2": 23.3, "lowest_plasma_frequency_eV": 3.02, "highest_plasma_frequency_eV": 5.0, "resistivity_times_mean_free_path_along_best_axis_1e-16_ohm_m2": 15.4, "resistivity_times_mean_free_path_along_worst_axis_1e-16_ohm_m2": 36.6}, "ground_state": {"method": "r²SCAN", "program": "dft", "energy_above_hull_meV_per_atom": 40, "magnetic_order": "none"}, "notes_on_the_results": {"notes": ["The plasma frequency is 5.00 eV along a, 3.90 along c and 3.02 along b, with a root mean square of 4.05. On their own k-mesh, these sums have 0.32 states per eV and atom at the Fermi level.", "The resistivity times λ is 15.4 × 10⁻¹⁶ Ω m² along a, 27.5 along c and 36.6 along b, with a harmonic mean of 23.3."]}, "run_times": {"this_property": ["r²SCAN single point with band energies (9 atoms, 192 k-points, bands at 58 k-points): 20 s on 4 vCPUs (AMD EPYC).", "r²SCAN single point with band energies, 4 runs (9 atoms, 192 k-points): from 12 s (bands at 159 k-points) to 20 s (bands at 320 k-points) on 16 vCPUs, summing to 67 s.", "BoltzTraP2, band interpolation and Boltzmann transport, 3 runs (9 atoms, 7 bands): from 5 s (58 irreducible k-points) to 6 s (372 irreducible k-points) on 4 vCPUs (AMD EPYC), summing to 17 s.", "Together these used 20 vCPU-minutes."]}}